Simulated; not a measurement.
{"formula": "Sr3Cu2Ga2", "space_group": "Pbcm", "property": "Bader charges", "method": {"name": "r²SCAN, with Bader's analysis of the density", "program": "our DFT code", "known_error": "In our tests on over 100 crystals, our DFT code's and VASP's mean charges of an element differed by 0.01 e in the median, and by about 0.3 e at most, in perchlorates, where our DFT code's match a calculation with all the electrons."}, "notes": ["Sites are numbered by element in the order of the structure's list, and are given only where an element's atoms differ by 0.05 e or more.", "A Bader charge is not an oxidation state: in a salt it's usually smaller, and in an alloy it also counts how the atoms share the space.", "Our own script averages the atoms' charges, and gives any maximum of the density on a bond between two like atoms of a non-metal or metalloid to those atoms.", "Electrons between the atoms, as in an electride, count as an atom's unless the density has a maximum there."], "caution": "The crystal's structure or ground state is in some doubt; see the notes after the results.", "structure": {"cell": {"a": 6.019, "b": 8.555, "c": 13.738}, "sites": [["Sr", "4d", 0.1584, 0.2385, 0.25], ["Sr", "8e", 0.3649, 0.613, 0.6011], ["Cu", "8e", 0.1079, 0.5267, 0.0845], ["Ga", "4c", 0.1199, 0.25, 0], ["Ga", "4d", 0.3116, 0.586, 0.25]], "relaxed_in": "r²SCAN", "starting_structure": "a calculated one from the Alexandria database"}, "values": {"mean_charges_e": {"Sr": 1.24, "Cu": -0.73, "Ga": -1.13}, "charges_of_unlike_sites_e": {"Ga1": -0.9, "Ga2": -1.37}, "mean_basin_volumes_Å3": {"Sr": 21.6, "Cu": 23.2, "Ga": 32.8}}, "ground_state": {"method": "r²SCAN", "program": "our DFT code", "energy_above_hull_meV_per_atom": 55, "magnetic_order": "ferromagnetic", "kind_of_order_is_decided_in_this_method": false}, "notes_on_the_results": {"notes": ["The remaining notes are on the crystal's structure and ground state.", "The magnetic order is undecided, since the lowest states are too close to rank with confidence. DFT often gives a metal weak moments that the real one lacks, so this one's may not be real."]}, "run_times": {"this_property": ["Our DFT code, r²SCAN single point with Bader charges (28 atoms, 126 k-points, spin-polarised): 5.0 min on 16 vCPUs (Intel Xeon)."]}}